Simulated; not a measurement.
{"formula": "La2GaSi2", "space_group": "C2/m", "property": "relaxed structure and formation energy", "method": {"name": "r²SCAN", "program": "dft", "known_error": "On alloys and other crystals with few anions or none in our tests, it missed measured formation enthalpies by 0.05 eV per atom and volumes by 1.5% on average. Its competing phases and elements may have used any of our builds. Put on one zero, their energies agreed within 0.13 meV per atom in nine of ten, but about one magnetic run in fifty ended in another state."}, "notes": ["A learned potential took the relaxation's first steps, and DFT finished it. No distortion of lower symmetry was looked for, except any that an order of spins or orbitals brings, so the crystal may be unstable against one.", "The hull is built from a list of measured and predicted phases of these elements, in the same method. Most of those were relaxed by a learned potential and then loosely by DFT, which in a few left the potential's cell as it was.", "The states at the Fermi level are averaged over about 0.1 eV.", "A label such as La1 counts that element's sites, in the structure's order.", "The formation energy is relative to double hcp La, α-Ga and diamond Si."], "caution": "Some of these results are doubtful; see the notes after them.", "values": {"formation_energy_eV_per_atom": -0.774, "energy_above_hull_meV_per_atom": 36, "cohesive_energy_eV_per_atom": 4.78, "band_gap_eV": 0.0, "states_at_fermi_level_per_eV_per_atom": 0.3, "unenhanced_sommerfeld_coefficient_mJ_per_K2_per_mol_of_atoms": 0.71, "density_g_per_cm3": 5.51, "volume_Å3_per_atom": 24.32, "magnetic_order": "none", "dimensions_of_bonding": 3, "is_polar": false, "nearest_neighbours_Å": {"Si–Si": 2.34, "Ga–Si": 2.41, "La–Si": 3.13}, "neighbours": {"La1": "6 Si at 3.13 to 3.37 Å, 2 Ga at 3.17 Å and 1 La at 3.26 Å", "La2": "7 Si at 3.15 to 3.37 Å and 4 Ga (1 at 3.17, 2 at 3.34 and 1 at 3.42 Å)", "Ga": "3 Si (1 at 2.41 and 2 at 2.46 Å) and 6 La (3 at 3.17, 2 at 3.34 and 1 at 3.42 Å)", "Si1": "1 Si at 2.34 Å, 2 Ga at 2.46 Å and 6 La at 3.18 to 3.37 Å", "Si2": "1 Ga at 2.41 Å and 7 La at 3.13 to 3.37 Å"}, "lowest_mixture_of_other_formulas": [{"formula": "LaGaSi", "space_group": "I4_1md", "share_of_atoms": 0.6, "formation_energy_eV_per_atom": -0.81, "structure_is_from": "the Materials Project"}, {"formula": "LaSi", "space_group": "Cmcm", "share_of_atoms": 0.4, "formation_energy_eV_per_atom": -0.809, "structure_is_from": "the Materials Project"}], "energy_above_that_mixture_meV_per_atom": 36}, "structure": {"cell": {"a": 11.329, "b": 4.227, "c": 10.85, "beta": 110.57}, "sites": [["La", "4i", 0.0886, 0, 0.4099], ["La", "4i", 0.2996, 0, 0.857], ["Ga", "4i", 0.4407, 0, 0.1923], ["Si", "4i", 0.0451, 0, 0.9183], ["Si", "4i", 0.3438, 0, 0.3582]], "relaxed_in": "r²SCAN", "before_relaxation": {"source": "a calculated one from the Alexandria database", "space_group": "C2/m", "cell": {"a": 11.303, "b": 4.326, "c": 10.871, "beta": 116.08}, "sites": [["La", "4i", 0.1103, 0, 0.4112], ["La", "4i", 0.2895, 0, 0.8547], ["Ga", "4i", 0.4436, 0, 0.1903], ["Si", "4i", 0.0269, 0, 0.9073], ["Si", "4i", 0.3866, 0, 0.3855]]}}, "notes_on_the_results": {"notes": ["The crystal's relaxation moved far from the starting structure.", "Another structure of this formula, one built by analogy with a form of La₂InSi₂, in space group Pbam, lies 50 meV per atom above the crystal.", "No lower state came from starting with parallel or opposed spins."]}, "run_times": {"relaxation_and_ground_state": ["The learned potential PET-MAD, first guess at the structure, which DFT may not use (10 atoms): 9 s on 4 vCPUs (AMD EPYC).", "r²SCAN single point, 3 runs (10 atoms): from 8 s (144 k-points, light settings) to 13 s (48 k-points, spin-polarised) on 4 vCPUs, summing to 31 s.", "r²SCAN single point, 9 runs: from 7 s (10 atoms, 144 k-points, spin-polarised, light settings) to 27 s (20 atoms, 72 k-points, spin-polarised, light settings) on 16 vCPUs, summing to 2.0 min.", "r²SCAN relaxation, 2 runs (10 atoms): 23 s (180 k-points, 4 steps) and 36 s (200 k-points, 11 steps) on 16 vCPUs.", "r²SCAN single point with band energies (10 atoms, 200 k-points, bands at 282 k-points): 17 s on 16 vCPUs (Intel Xeon).", "Together these used 55 vCPU-minutes."]}}